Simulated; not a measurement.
{"formula": "V2CuAl3", "space_group": "P6_3/mmc", "property": "relaxed structure and formation energy", "method": {"name": "r²SCAN", "program": "dft", "known_error": "On alloys and other crystals with few anions or none in our tests, it missed measured formation enthalpies by 0.05 eV per atom and volumes by 1.5% on average. Its competing phases and elements may have used any of our builds. Put on one zero, their energies agreed within 0.13 meV per atom in nine of ten, but about one magnetic run in fifty ended in another state."}, "notes": ["A learned potential took the relaxation's first steps, and DFT finished it. No distortion of lower symmetry was looked for, except any that an order of spins or orbitals brings, so the crystal may be unstable against one.", "In our tests the cohesive energies of 22 transition metals missed by 0.4 eV per atom on average, and a compound carries its elements' errors in proportion.", "The formation energy is relative to bcc V, fcc Cu and fcc Al.", "Our list of phases has no other structure of this formula, so none was compared.", "r²SCAN can choose the wrong magnetic order, or give one to a crystal that really has none."], "caution": "Some of these results are doubtful; see the notes after them.", "values": {"formation_energy_eV_per_atom": -0.315, "energy_above_hull_meV_per_atom": 7, "cohesive_energy_eV_per_atom": 4.32, "band_gap_eV": 0.28, "gap_is_direct": false, "least_direct_gap_eV": 0.39, "density_g_per_cm3": 4.76, "volume_Å3_per_atom": 14.32, "magnetic_order": "antiferromagnetic", "kind_of_order_is_decided_in_this_method": true, "net_moment_μB_per_formula_unit": 0.0, "dimensions_of_bonding": 3, "is_polar": false, "nearest_neighbours_Å": {"Cu–Al": 2.44, "V–V": 2.77}, "neighbours": {"V": "4 V (1 at 2.77 and 3 at 3.12 Å), 9 Al (3 at 2.86 and 6 at 2.89 Å) and 3 Cu at 2.98 Å", "Cu": "6 Al at 2.44 Å and 6 V at 2.98 Å [icosahedron]", "Al": "2 Cu at 2.44 Å, 4 Al (2 at 2.49 and 2 at 2.57 Å) and 6 V (2 at 2.86 and 4 at 2.89 Å) [icosahedron]"}, "shortest_distances_of_other_pairs_Å": {"Cu–Cu": 3.86}, "lowest_mixture_of_other_formulas": [{"formula": "VCuAl2", "space_group": "P4/mmm", "share_of_atoms": 0.667, "formation_energy_eV_per_atom": -0.308, "structure_is_from": "Alexandria"}, {"formula": "VAl", "space_group": "P2_1/m", "share_of_atoms": 0.333, "formation_energy_eV_per_atom": -0.351, "structure_is_from": "OQMD"}], "energy_above_that_mixture_meV_per_atom": 7}, "structure": {"cell": {"a": 5.068, "c": 7.724}, "sites": [["V", "4f", "1/3", "2/3", 0.0706], ["Cu", "2a", 0, 0, 0], ["Al", "6h", 0.8307, 0.6614, 0.25]], "relaxed_in": "r²SCAN", "before_relaxation": {"source": "a calculated one from the Alexandria database", "space_group": "P6_3/mmc", "cell": {"a": 5.059, "c": 7.6}, "sites": [["V", "4f", "1/3", "2/3", 0.0753], ["Cu", "2a", 0, 0, 0], ["Al", "6h", 0.8292, 0.6584, 0.25]]}}, "notes_on_the_results": {"notes": ["The hull is built from a list of measured and predicted phases of these elements, in the same method. Most of those were relaxed by a learned potential and then loosely by DFT, which in a few left the potential's cell as it was. Where a further search of such a phase's structure and magnetic order ended lower and lowers the hull, that result counts.", "The band gap is indirect, from K to H. The least direct gap lies at a point near k = (0.4, 0.21, 0.11). Here k is in the reciprocal axes of the conventional cell.", "Calculated moments can open a gap as narrow as this crystal's in one that is really a metal, as r²SCAN's do in TaSe₂, though a real gap may also be wider."]}, "run_times": {"relaxation_and_ground_state": ["The learned potential PET-OMat, first guess at the structure, which DFT may not use (12 atoms): 9 s on 4 vCPUs (AMD EPYC).", "r²SCAN single point, 19 runs (12 atoms): from 8 s (245 k-points, light settings) to 30 s (320 k-points, spin-polarised) on 4 vCPUs (Intel Xeon), summing to 6.1 min.", "r²SCAN single point, 6 runs (24 atoms, 120 k-points, spin-polarised, light settings): 11 to 24 s each on 16 vCPUs, summing to 92 s.", "r²SCAN relaxation, 5 runs (12 atoms): from 4 s (320 k-points, 6 steps) to 38 s (144 k-points, spin-polarised, 6 steps) on 16 vCPUs, summing to 70 s.", "r²SCAN single point (12 atoms, 245 k-points, spin-polarised, light settings): 90 s on 4 vCPUs (Intel Xeon).", "r²SCAN single point with band energies, 3 runs (12 atoms, 320 k-points, spin-polarised): from 13 s (bands at 42 k-points) to 35 s (bands at 90 k-points) on 16 vCPUs (Intel Xeon), summing to 63 s.", "r²SCAN single point with band energies (12 atoms, 320 k-points, bands at 21 k-points, spin-polarised): 39 s on 4 vCPUs (Intel Xeon).", "Together these used 94 vCPU-minutes."]}}